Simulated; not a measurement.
{"formula": "Ta2V3Ga", "space_group": "R-3m", "property": "orbital make-up of the electronic states", "method": {"name": "r²SCAN, with Löwdin's projections of the states", "program": "our DFT code", "known_error": "In our tests on 61 crystals, our DFT code and VASP agreed within 0.05 eV on a centre and 1 point on a share nine times in ten, but another choice of orbitals often changes a share by 10 to 60% of itself, and typically moves a centre by 0.1 eV, or by 0.3 for an early metal's d and 0.7 for a metal's p."}, "notes": ["Our DFT code projects the states on free atoms' orbitals, made orthogonal by Löwdin's method, and our own script averages over energy, so counts and shares are approximate.", "A shell's centre is the mean energy of the middle 80% of its filled states, over all its element's atoms, and its marks are the means around their 10% and 90% points. Its count includes its share of the bonds, so a formally empty shell has one too.", "Energies are from the Fermi level, and states are counted down to −17 eV. A shell may have gaps between its marks, so its centre is a mean and needn't be a level. Weight in a distant band can pull a mark far out, and the centre too.", "Densities of states are of both spins, and are converged to about 5%, except beside narrow peaks and in dips. Those at the Fermi level are averaged over about 0.1 eV, so beside a steep edge they take in its tail.", "The rest of the states lies in shells that aren't named, such as most elements' outer s, or in no orbital, as between the atoms. Most metals' empty p shells aren't projected on, so their neighbours' counts and shares take in part of that weight.", "These states are calculated without spin–orbit coupling, which would split Ta 5d."], "structure": {"cell": {"a": 4.903, "c": 12.896}, "sites": [["Ta", "6c", 0, 0, 0.3748], ["V", "9d", 0.5, 0, 0.5], ["Ga", "3a", 0, 0, 0]], "relaxed_in": "r²SCAN", "starting_structure": "a calculated one from the Alexandria database"}, "values": {"filled_shells": {"Ta 5d": {"electrons_per_atom": 4.0, "centre_eV": -1.69, "lower_mark_eV": -4.0, "upper_mark_eV": -0.4}, "V 3d": {"electrons_per_atom": 4.0, "centre_eV": -1.45, "lower_mark_eV": -3.3, "upper_mark_eV": -0.3}, "Ga 4s": {"electrons_per_atom": 1.1, "centre_eV": -7.48, "lower_mark_eV": -8.6, "upper_mark_eV": -3.8}, "Ga 4p": {"electrons_per_atom": 2.6, "centre_eV": -3.12, "lower_mark_eV": -5.2, "upper_mark_eV": -1.2}}, "states_at_the_fermi_level_per_eV_per_atom": 0.99, "mean_states_per_eV_per_atom_in_ranges_from_the_fermi_level": {"−1.5 to 0 eV": 1.31, "−0.3 to 0 eV": 1.25, "0 to 0.3 eV": 0.86, "0 to 1.5 eV": 0.6}, "shares_at_the_fermi_level_percent": {"V 3d": 63, "Ta 5d": 25, "Ga 4p": 2, "the rest": 9}, "states_at_the_fermi_level_per_eV_per_atom_of_its_element": {"Ta 5d": 0.75, "V 3d": 1.24, "Ga 4s": 0.023, "Ga 4p": 0.13}}, "ground_state": {"method": "r²SCAN", "program": "our DFT code", "energy_above_hull_meV_per_atom": 41, "magnetic_order": "none"}, "notes_on_the_results": {"notes": ["Within 1.5 eV of the Fermi level the density of states, per eV and atom and averaged over about 0.1 eV, is highest (1.64) at −1.10 eV. It stays above half of that from −1.93 to +0.58 eV, which reaches beyond those 1.5 eV. Within 1.5 eV of the Fermi level it is lowest (0.17) at +0.95 eV."]}, "run_times": {"this_property": ["Our DFT code, r²SCAN single point with density of states (6 atoms, 9×9×9 k-mesh, 16×16×16 k-mesh for the density of states): 12 s on 16 vCPUs (AMD EPYC)."]}}